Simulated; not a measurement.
{"formula": "Mg9Si5", "space_group": "P6_3/m", "property": "phonon spectrum", "method": {"name": "harmonic phonons by finite displacements in r²SCAN", "program": "The DFT code for the forces and phonopy 4.13 for the interpolation, with our own scripts for the force constants and sums", "known_error": "In our tests on crystals that r²SCAN makes metals without moments, the entropy at 298 K was typically 2% from the measured one and at worst 13% too low (13 crystals), the highest optical frequency at Γ, without any longitudinal shift, typically 4% and at worst 14% (14), and the zone's boundary wasn't tested."}, "notes": ["The force constants are from frozen waves at 4 distinct wavevectors, on a superlattice that is at least 14 Å across. The softest waves were calculated again with more k-points.", "The sums over the modes are given whether or not the crystal survives to each temperature, and leave out anharmonicity and thermal expansion.", "The k-points can move a metal's low modes far: in our tests a denser mesh raised one by half in one metal, and made a large imaginary one real in another.", "An instability that the Fermi surface causes between the calculated wavevectors could be missed, as could a weak one to a uniform strain.", "The Debye temperature is that of a Debye spectrum with the same mean frequency, and can lie far from the usual one, which rests on the sound waves.", "The dispersion's lines are in the reciprocal axes of the conventional cell, and run from Γ up to the wave that doubles the primitive cell. A point with * is interpolated, which is least sure for the lowest branches, and can make a real mode imaginary. Without the LO–TO splitting, its longitudinal modes may be too low at ζ = 0, and any interpolated point is less sure."], "caution": "Some of these results are doubtful; see the notes after them.", "structure": {"cell": {"a": 7.14, "c": 12.289}, "sites": [["Mg", "6h", 0.3457, 0.0719, 0.25], ["Mg", "12i", 0.0841, 0.6787, 0.0832], ["Si", "2c", "1/3", "2/3", 0.25], ["Si", "4e", 0, 0, 0.1006], ["Si", "4f", "1/3", "2/3", 0.587]], "relaxed_in": "r²SCAN", "starting_structure": "a calculated one from the Materials Project"}, "values": {"has_imaginary_modes": false, "highest_frequency_cm-1": 355, "optical_frequencies_at_gamma_cm-1": [65, 78, 78, 95, 95, 111, 132, 132, 139, 139, 150, 150, 160, 160, 160, 161, 162, 168, 168, 171, 171, 171, 174, 174, 181, 186, 186, 190, 191, 191, 193, 197, 201, 201, 201, 201, 203, 203, 206, 207, 207, 209, 217, 224, 224, 227, 228, 231, 231, 246, 264, 266, 266, 270, 270, 273, 273, 275, 275, 278, 282, 284, 284, 284, 284, 286, 296, 307, 316, 316, 316, 319, 319, 320, 320, 333, 338, 338, 347, 348, 348], "frequencies_at_zone_boundary_cm-1": {"M": [39, 81, 94, 103, 106, 111, 116, 118, 122, 123, 128, 131, 135, 135, 140, 144, 149, 150, 153, 155, 157, 161, 164, 164, 165, 167, 167, 179, 179, 180, 183, 184, 186, 189, 191, 195, 196, 197, 202, 203, 204, 204, 213, 215, 216, 218, 219, 221, 235, 236, 239, 248, 251, 253, 263, 265, 268, 269, 271, 272, 274, 280, 282, 288, 291, 292, 292, 294, 300, 303, 308, 314, 317, 317, 319, 325, 325, 332, 332, 339, 340, 346, 348, 355], "A": [47, 47, 47, 47, 98, 98, 114, 114, 114, 114, 114, 114, 152, 152, 152, 152, 157, 157, 163, 163, 163, 163, 176, 176, 176, 176, 179, 179, 181, 181, 181, 181, 190, 190, 200, 200, 200, 200, 208, 208, 208, 208, 211, 211, 221, 221, 228, 228, 228, 228, 231, 231, 262, 262, 267, 267, 267, 267, 276, 276, 278, 278, 278, 278, 282, 282, 282, 282, 300, 300, 310, 310, 317, 317, 317, 317, 320, 320, 342, 342, 342, 342, 345, 345], "L": [96, 96, 97, 97, 105, 105, 118, 118, 122, 122, 128, 128, 137, 137, 144, 144, 148, 148, 156, 156, 158, 158, 159, 159, 164, 164, 179, 179, 181, 181, 183, 183, 189, 189, 193, 193, 198, 198, 200, 200, 206, 206, 214, 214, 215, 215, 217, 217, 220, 220, 257, 257, 262, 262, 265, 265, 267, 267, 271, 271, 276, 276, 281, 281, 292, 292, 295, 295, 298, 298, 308, 308, 321, 321, 321, 321, 329, 329, 338, 338, 342, 342, 348, 348]}, "dispersion_cm-1": {"(ζ, 0, 0)": {"ζ = 0": [0, 0, 0, 65, 78, 78, 95, 95, 111, 132, 132, 139, 139, 150, 150, 160, 160, 160, 161, 162, 168, 168, 171, 171, 171, 174, 174, 181, 186, 186, 190, 191, 191, 193, 197, 201, 201, 201, 201, 203, 203, 206, 207, 207, 209, 217, 224, 224, 227, 228, 231, 231, 246, 264, 266, 266, 270, 270, 273, 273, 275, 275, 278, 282, 284, 284, 284, 284, 286, 296, 307, 316, 316, 316, 319, 319, 320, 320, 333, 338, 338, 347, 348, 348], "ζ = 1/4*": [36, 63, 65, 87, 89, 101, 108, 112, 115, 125, 133, 135, 138, 140, 146, 146, 153, 154, 158, 159, 160, 163, 167, 168, 170, 173, 174, 177, 179, 180, 186, 187, 189, 192, 192, 194, 194, 196, 198, 203, 204, 206, 208, 209, 215, 216, 218, 221, 227, 242, 246, 248, 252, 255, 264, 266, 269, 269, 273, 273, 276, 280, 281, 282, 284, 289, 292, 293, 294, 295, 306, 314, 315, 319, 320, 322, 324, 327, 336, 339, 339, 340, 347, 347], "ζ = 1/2": [39, 81, 94, 103, 106, 111, 116, 118, 122, 123, 128, 131, 135, 135, 140, 144, 149, 150, 153, 155, 157, 161, 164, 164, 165, 167, 167, 179, 179, 180, 183, 184, 186, 189, 191, 195, 196, 197, 202, 203, 204, 204, 213, 215, 216, 218, 219, 221, 235, 236, 239, 248, 251, 253, 263, 265, 268, 269, 271, 272, 274, 280, 282, 288, 291, 292, 292, 294, 300, 303, 308, 314, 317, 317, 319, 325, 325, 332, 332, 339, 340, 346, 348, 355]}, "(ζ, ζ, 0)": {"ζ = 0": [0, 0, 0, 65, 78, 78, 95, 95, 111, 132, 132, 139, 139, 150, 150, 160, 160, 160, 161, 162, 168, 168, 171, 171, 171, 174, 174, 181, 186, 186, 190, 191, 191, 193, 197, 201, 201, 201, 201, 203, 203, 206, 207, 207, 209, 217, 224, 224, 227, 228, 231, 231, 246, 264, 266, 266, 270, 270, 273, 273, 275, 275, 278, 282, 284, 284, 284, 284, 286, 296, 307, 316, 316, 316, 319, 319, 320, 320, 333, 338, 338, 347, 348, 348], "ζ = 1/3*": [35, 96, 96, 99, 99, 110, 113, 113, 119, 121, 121, 126, 130, 130, 139, 146, 146, 148, 152, 157, 157, 159, 164, 164, 164, 175, 175, 176, 178, 178, 182, 182, 183, 187, 201, 201, 202, 208, 208, 208, 211, 211, 215, 216, 216, 219, 220, 220, 230, 244, 247, 247, 250, 250, 256, 256, 263, 270, 270, 272, 273, 277, 281, 281, 284, 288, 290, 290, 299, 299, 310, 315, 316, 316, 323, 331, 333, 333, 341, 341, 342, 342, 353, 353], "ζ = 1/2": [39, 81, 94, 103, 106, 111, 116, 118, 122, 123, 128, 131, 135, 135, 140, 144, 149, 150, 153, 155, 157, 161, 164, 164, 165, 167, 167, 179, 179, 180, 183, 184, 186, 189, 191, 195, 196, 197, 202, 203, 204, 204, 213, 215, 216, 218, 219, 221, 235, 236, 239, 248, 251, 253, 263, 265, 268, 269, 271, 272, 274, 280, 282, 288, 291, 292, 292, 294, 300, 303, 308, 314, 317, 317, 319, 325, 325, 332, 332, 339, 340, 346, 348, 355]}, "(0, 0, ζ)": {"ζ = 0": [0, 0, 0, 65, 78, 78, 95, 95, 111, 132, 132, 139, 139, 150, 150, 160, 160, 160, 161, 162, 168, 168, 171, 171, 171, 174, 174, 181, 186, 186, 190, 191, 191, 193, 197, 201, 201, 201, 201, 203, 203, 206, 207, 207, 209, 217, 224, 224, 227, 228, 231, 231, 246, 264, 266, 266, 270, 270, 273, 273, 275, 275, 278, 282, 284, 284, 284, 284, 286, 296, 307, 316, 316, 316, 319, 319, 320, 320, 333, 338, 338, 347, 348, 348], "ζ = 1/4*": [24, 24, 52, 66, 66, 88, 104, 104, 113, 124, 124, 139, 146, 146, 151, 151, 158, 161, 161, 164, 168, 168, 169, 169, 172, 177, 177, 180, 185, 185, 187, 187, 192, 193, 198, 198, 202, 202, 206, 206, 206, 208, 208, 209, 212, 218, 225, 225, 227, 230, 230, 236, 252, 261, 266, 266, 268, 268, 275, 275, 276, 276, 276, 280, 283, 283, 283, 283, 294, 297, 305, 314, 316, 316, 318, 318, 320, 322, 337, 339, 339, 346, 346, 348], "ζ = 1/2": [47, 47, 47, 47, 98, 98, 114, 114, 114, 114, 114, 114, 152, 152, 152, 152, 157, 157, 163, 163, 163, 163, 176, 176, 176, 176, 179, 179, 181, 181, 181, 181, 190, 190, 200, 200, 200, 200, 208, 208, 208, 208, 211, 211, 221, 221, 228, 228, 228, 228, 231, 231, 262, 262, 267, 267, 267, 267, 276, 276, 278, 278, 278, 278, 282, 282, 282, 282, 300, 300, 310, 310, 317, 317, 317, 317, 320, 320, 342, 342, 342, 342, 345, 345]}}, "density_of_states": {"bin_width_cm-1": 20, "percent_of_modes": [0, 0, 1, 1, 3, 5, 6, 9, 9, 10, 11, 4, 5, 10, 8, 6, 7, 5]}, "mean_frequency_cm-1": 218, "mean_frequency_by_element_cm-1": {"Mg": 206, "Si": 240}, "debye_temperature_of_the_mean_frequency_K": 418, "widest_gap_cm-1": 0, "zero_point_energy_meV_per_atom": 40.6, "vibrational_free_energy_meV_per_atom": {"50 K": 40, "100 K": 38, "200 K": 25, "298 K": 2, "600 K": -110, "1000 K": -317}, "vibrational_entropy_J_per_K_mol_atoms": {"50 K": 1.4, "100 K": 6.6, "200 K": 18.1, "298 K": 26.7, "600 K": 43.2, "1000 K": 55.7}, "isochoric_heat_capacity_J_per_K_mol_atoms": {"50 K": 3.7, "100 K": 12.2, "200 K": 20.1, "298 K": 22.6, "600 K": 24.3, "1000 K": 24.7}, "isochoric_specific_heat_at_298_K_J_per_g_K": 0.88, "mean_on_site_force_constant_N_per_m": {"Mg": 68, "Si": 106}, "rms_displacement_along_one_axis_at_298_K_Å": {"Mg": 0.107, "Si": 0.098}, "rms_displacement_along_one_axis_at_0_K_Å": {"Mg": 0.062, "Si": 0.055}, "rms_displacement_by_axis_at_298_K_Å": {"Mg": {"c": 0.113, "perpendicular to c": 0.104}, "Si": {"c": 0.114, "perpendicular to c": 0.089}}}, "ground_state": {"method": "r²SCAN", "program": "dft", "energy_above_hull_meV_per_atom": 70, "magnetic_order": "none"}, "notes_on_the_results": {"notes": ["With so small a gap the electrons are smeared by 0.15 eV, as a metal's are, which can put some of them across it.", "The band gap in r²SCAN is too small for Born charges, so the LO–TO splitting is left out near Γ, and the top of each band of modes may be too low. So may the highest frequency, and any gap between the bands may be too wide or not be real.", "The zone's boundary is listed only where a wave doubles the cell. The softest mode there has 87% of its kinetic energy on Si and 13% on Mg, and moves the atoms mostly along c. Si moves furthest.", "The spectrum has no gap wider than 6 cm⁻¹.", "It's calculated as a metal, without LO–TO splitting, so if the real crystal has a gap, the top of each band of modes may be too low.", "The remaining notes are on the crystal's structure and ground state.", "Learned potentials relaxed some other structures of this formula and put them higher, and DFT didn't calculate them, so one may still be lower.", "In r²SCAN, a gap as narrow as this crystal's is often half the real one, or less."]}, "run_times": {"this_property": ["r²SCAN single point, 99 runs: from 15 s (28 atoms, 192 k-points) to 5.2 min (56 atoms, 300 k-points) on 16 vCPUs, summing to 4.1 h.", "phonopy, phonon spectrum and thermal properties from given force constants (28 atoms): 2 s on 4 vCPUs (AMD EPYC).", "phonopy, phonon density of states from given force constants (28 atoms): 2 s on 4 vCPUs (AMD EPYC).", "phonopy, phonon dispersion from given force constants (28 atoms): 1 s on 4 vCPUs (AMD EPYC).", "Together these used 66 vCPU-hours."]}}